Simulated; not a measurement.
{"formula": "BaSb2B2O7", "space_group": "R32", "property": "point defect", "of": {"defect": "Si on B's site"}, "method": {"name": "HSE06 supercell at one k-point, with the atoms held where r²SCAN left them after a search in PBEsol, and corrected for its size", "program": "VASP 6.6.1, with our DFT code for the band gap and the permittivities, and pydefect 0.10.1 for the correction"}, "notes": ["Charges from +1 to −1 were calculated, in a supercell of 72 atoms whose images lie 10.2 Å apart. There, at one mean-value k-point, away from Γ, VASP relaxed eleven defect structures with PBEsol, and then, with r²SCAN, the best at each charge that the defect held. A relaxation stops, often at its first step in the second functional, once it is predicted to gain under 4 meV more in the first or 8 meV in the second, and that gain is counted. One that runs out of steps may have up to 50 meV left. The size correction (after Kumagai and Oba) uses a static permittivity of 12.1 to 14.1 by axis.", "Only the nearest neighbours are listed, so longer bonds may be left out.", "The remaining notes are on the crystal's structure and ground state.", "The gap in r²SCAN is typically 20 to 30% too narrow, by our tests."], "caution": "Some of these results are doubtful; see the notes after them.", "structure": {"cell": {"a": 5.102, "c": 22.035}, "sites": [["Ba", "3a", 0, 0, 0], ["Sb", "6c", 0, 0, 0.209], ["B", "6c", 0, 0, 0.4337], ["O", "3b", 0, 0, 0.5], ["O", "18f", 0.0282, 0.5672, 0.0749]], "relaxed_in": "r²SCAN", "starting_structure": "a calculated one, made by putting other elements into a structure from the Materials Project or the Crystallography Open Database and relaxing it with the learned potential PET-OMat"}, "values": {"host_band_gap_eV": 3.59, "stable_charges": null, "transition_levels": [{"charges": "+1/-1", "above_valence_band_eV": null, "below_conduction_band_eV": null}]}, "ground_state": {"method": "r²SCAN", "program": "our DFT code", "energy_above_hull_meV_per_atom": 8, "magnetic_order": "none"}, "notes_on_the_results": {"notes": ["VASP then ran HSE06 on two of the defect's structures and on the perfect cell, with the atoms held. Those are the states that were stable in r²SCAN or might become so, and the hybrid hasn't tested any other charge. The valence-band top is the perfect cell's highest level, moved by r²SCAN's step from its k-point to the true top, and the gap of 3.6 eV is HSE06's by our DFT code. These values leave out spin–orbit coupling, which hardly changes the ground state's gap.", "As the Fermi level rises through the gap, the defect's charge seems to go from +1 to −1. (+1/−1) isn't settled: at a charge of 0, the search for a trapped electron found only one that has at most a quarter of its orbital on any one atom, and whose depth this method can't give. Such a carrier can still be a small polaron that one atom shares with its neighbours. By r²SCAN or r²SCAN+rVV10, with the self-interaction taken out, most that we examined had over two thirds of their orbital on seven atoms. Whatever that state's energy, the charges +1 and −1 cross 3.31 eV above the valence-band top and 0.28 eV below the conduction-band bottom, so the donor level is at least that deep. The charge of −1 may not be stable at all, since the state at a charge of 0 may lie lower.", "Counting from the valence-band top, the study from r²SCAN's energies, in the same gap, has (+1/−1) unsettled at 3.15 eV. Not all of that study's levels are settled.", "At a charge of +1, it has 4 O at 1.60 to 1.63 Å, where B had 4 O at 1.48 Å. At a charge of −1, it has 4 O at 1.61 to 1.65 Å, where B had 4 O at 1.48 Å.", "HSE06 often makes so wide a gap too narrow, by a few tenths of an eV or, in the widest, by over 2 eV, so levels may lie further from one edge or both than is given, and one just inside the true gap may be missed."], "on_the_method": {"known_error": "Twenty donors' levels were 0.13 eV from measured ones on average, but the eight deeper than 0.1 eV were 0.3 off and the worst 1.2."}}, "run_times": {"this_property": ["Our DFT code, r²SCAN single point (12 atoms, 64 k-points): 6 s on 4 vCPUs (AMD EPYC).", "Our DFT code, HSE06 single point with band energies (12 atoms, 64 k-points, bands at 4 k-points): 79 s on 16 vCPUs (Intel Xeon).", "Our DFT code, r²SCAN single point with band energies (12 atoms, 108 k-points, bands at 4 k-points): 10 s on 4 vCPUs (Intel Xeon).", "Our DFT code, r²SCAN DFPT Γ-point phonons, permittivity and Born charges with their ground state (12 atoms, 64 k-points, further k-points of its own for the field's response): 96 s on 4 vCPUs (Intel Xeon Platinum 8175M).", "Our DFT code, r²SCAN DFPT Γ-point phonons with their ground state (12 atoms, 196 k-points): 26 s on 16 vCPUs (Intel Xeon).", "pydefect, finite-size charge corrections, 15 runs: 2 to 6 s each on 4 vCPUs, summing to 36 s.", "Its runs, timed or not, include those on the perfect crystal, and the semilocal search for the defect's structures."]}}